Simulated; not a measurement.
{"series": "Exchange of I in MI3 with NH3, in the gas", "what_changes": "the central atom, M", "about": "These values are gathered from the members' own records, and the series may have further members that aren't given here. A pair of members is compared in the methods that have both. The methods disagree on it if two put it in opposite orders, each by more than any stated margin, and it's otherwise too close to tell if one is within that margin. Signs are counted likewise. A percentage is null where the mean size is within the margin. Agreement between methods doesn't show that they're right.", "quantities": [{"quantity": "the reaction's enthalpy at 298 K, in kJ/mol", "methods_and_checks": ["Single points, in Gaussian bases, on PBE0-D3(BJ) structures, with shared vibrational and spin–orbit terms. CCSD(T) is in a triple-zeta basis, with MP2's correction to quadruple zeta. A member may never have been made. The check that follows covers only the members that are marked as within it. On 30 measured exchange enthalpies (nearly all the mean, per ligand, of replacing all of a centre's halides, methyls or hydrides with HF or water), ωB97M-V is off by a mean of 5 kJ/mol (11%), and passes the marks that were set beforehand."], "members": [{"member": "YI3", "ωB97M-V": 93.6, "PBE0-D3(BJ)": 100.4, "r²SCAN-D4": 97.4, "ωB97M(2)": 101.5, "CCSD(T)": 99.6}, {"member": "LaI3", "ωB97M-V": 101.6, "PBE0-D3(BJ)": 108.7, "r²SCAN-D4": 107.2, "ωB97M(2)": 110.9, "CCSD(T)": 108.4}, {"member": "MoI3", "ωB97M-V": 43.4, "PBE0-D3(BJ)": 53.3, "r²SCAN-D4": 52.9, "ωB97M(2)": 54.8, "CCSD(T)": 52.1}, {"member": "RuI3", "note": "The DFT code warned of RuI3 in CCSD(T) (reference not lowest), so that method's value is less sure.", "ωB97M-V": 67.6, "PBE0-D3(BJ)": 85.1, "r²SCAN-D4": 94.0, "ωB97M(2)": 76.0, "CCSD(T)": 81.2}, {"member": "RhI3", "note": "In ωB97M-V the triplet of RhI2(NH2) is only 17 kJ/mol higher, which is too little to be sure of its spin.", "ωB97M-V": 86.3, "PBE0-D3(BJ)": 81.3, "r²SCAN-D4": 74.8, "ωB97M(2)": 93.4, "CCSD(T)": 81.6}, {"member": "IrI3", "note": "The methods disagree on the spin of IrI3: the singlet is lower in ωB97M(2). Every value is for the triplet. The DFT code warned of IrI3 in CCSD(T) (reference not lowest), so that method's value is less sure. Its own record has more doubts.", "ωB97M-V": 41.1, "PBE0-D3(BJ)": 52.4, "r²SCAN-D4": 57.7, "ωB97M(2)": 41.5, "CCSD(T)": 40.2}, {"member": "AlI3", "ωB97M-V": 40.8, "PBE0-D3(BJ)": 51.3, "r²SCAN-D4": 43.6, "ωB97M(2)": 45.1, "CCSD(T)": 43.0}, {"member": "GaI3", "ωB97M-V": 75.4, "PBE0-D3(BJ)": 84.3, "r²SCAN-D4": 79.0, "ωB97M(2)": 78.3, "CCSD(T)": 75.9}, {"member": "InI3", "ωB97M-V": 122.0, "PBE0-D3(BJ)": 129.3, "r²SCAN-D4": 124.4, "ωB97M(2)": 125.1, "CCSD(T)": 122.5}, {"member": "PI3", "ωB97M-V": 10.5, "PBE0-D3(BJ)": 21.3, "r²SCAN-D4": 19.2, "ωB97M(2)": 16.2, "CCSD(T)": 18.0}, {"member": "AsI3", "ωB97M-V": 56.8, "PBE0-D3(BJ)": 67.6, "r²SCAN-D4": 63.9, "ωB97M(2)": 60.5, "CCSD(T)": 61.7}, {"member": "SbI3", "ωB97M-V": 84.9, "PBE0-D3(BJ)": 96.2, "r²SCAN-D4": 90.7, "ωB97M(2)": 88.5, "CCSD(T)": 87.6}, {"member": "BiI3", "ωB97M-V": 115.3, "PBE0-D3(BJ)": 124.4, "r²SCAN-D4": 118.1, "ωB97M(2)": 118.5, "CCSD(T)": 116.4}], "agreement": {"margin": 4.0, "all methods": {"on_each_member's_sign": {"agree": 13, "disagree": 0}, "on_each_pair's_order": {"agree": 69, "disagree": 5, "too_close_to_tell": 4}}, "PBE0-D3(BJ) against ωB97M-V": {"on_each_member's_sign": {"agree": 13, "disagree": 0}, "on_each_pair's_order": {"agree": 71, "disagree": 0, "too_close_to_tell": 7}, "mean_difference": 8.95, "mean_absolute_difference_as_percent_of_the_mean_size": 13.4, "mean_absolute_difference_in_changes_between_members_as_percent_of_their_mean_size": 12.6}, "r²SCAN-D4 against ωB97M-V": {"on_each_member's_sign": {"agree": 13, "disagree": 0}, "on_each_pair's_order": {"agree": 69, "disagree": 3, "too_close_to_tell": 6}, "mean_difference": 6.43, "mean_absolute_difference_as_percent_of_the_mean_size": 11.3, "mean_absolute_difference_in_changes_between_members_as_percent_of_their_mean_size": 23.3}, "ωB97M(2) against ωB97M-V": {"on_each_member's_sign": {"agree": 13, "disagree": 0}, "on_each_pair's_order": {"agree": 73, "disagree": 0, "too_close_to_tell": 5}, "mean_difference": 5.46, "mean_absolute_difference_as_percent_of_the_mean_size": 7.6, "mean_absolute_difference_in_changes_between_members_as_percent_of_their_mean_size": 9.4}, "CCSD(T) against ωB97M-V": {"on_each_member's_sign": {"agree": 13, "disagree": 0}, "on_each_pair's_order": {"agree": 72, "disagree": 1, "too_close_to_tell": 5}, "mean_difference": 3.76, "mean_absolute_difference_as_percent_of_the_mean_size": 6.4, "mean_absolute_difference_in_changes_between_members_as_percent_of_their_mean_size": 14.4}}}, {"quantity": "the saddle point's enthalpy over the separate reactants at 298 K, in kJ/mol", "methods_and_checks": ["Single points, in Gaussian bases, on PBE0-D3(BJ) structures, with shared vibrational and spin–orbit terms. CCSD(T) is in a triple-zeta basis, with MP2's correction to quadruple zeta. A member may never have been made. The check that follows covers only the members that are marked as within it. A check on 9 measured activation energies (of β-hydride elimination from alkyls of B, Al and Ga, and of the decay of SiH4, Si2H6 and GeH4) missed its marks, as only 5 gave a saddle in PBE0. With ωB97M-V added for such saddles, 9 of the same cases give one, and ωB97M-V is off by a mean of 10 kJ/mol (6.3%), and most on Si2H6, whose saddle lies under its products. Its changes between like molecules are 83% off, and too few are clear for a verdict. Any complex of the two reactants isn't calculated here. Where a Lewis acid meets a base such as NH3 or H2O, the barrier from their complex can be higher by 100 kJ/mol or more."], "members": [{"member": "MoI3", "ωB97M-V": 64.3, "PBE0-D3(BJ)": 62.0, "r²SCAN-D4": 61.8, "ωB97M(2)": 74.8, "CCSD(T)": 73.4}, {"member": "RuI3", "note": "The saddle is a quartet, and leads to products of that spin or to their complex. Reaching the doublet product needs a change of spin, and a saddle in that spin may lie lower. The DFT code warned of RuI3 in CCSD(T) (reference not lowest), so that method's value is less sure.", "ωB97M-V": 75.3, "PBE0-D3(BJ)": 76.5, "r²SCAN-D4": 79.7, "ωB97M(2)": 83.2, "CCSD(T)": 79.9}, {"member": "RhI3", "note": "In enthalpy the saddle lies below the separate products, so parting those takes more than this barrier. In ωB97M-V the triplet of RhI2(NH2) is only 17 kJ/mol higher, which is too little to be sure of its spin.", "ωB97M-V": 58.4, "PBE0-D3(BJ)": 59.7, "r²SCAN-D4": 59.3, "ωB97M(2)": 63.6, "CCSD(T)": 58.2}, {"member": "IrI3", "note": "The saddle is a triplet, and leads to products of that spin or to their complex. Reaching the singlet product needs a change of spin, and a saddle in that spin may lie lower. The methods disagree on the spin of IrI3: the singlet is lower in ωB97M(2). Every value is for the triplet. The DFT code warned of IrI3 in CCSD(T) (reference not lowest), so that method's value is less sure. The DFT code warned of the saddle in CCSD(T) (large singles), so that method's value is less sure.", "ωB97M-V": 46.9, "PBE0-D3(BJ)": 49.0, "r²SCAN-D4": 51.1, "ωB97M(2)": 51.2, "CCSD(T)": 55.5}, {"member": "GaI3", "note": "PBE0-D3(BJ) gave no saddle here that could be followed down to both sides, so for this barrier the structures and vibrations of the saddle and the reactants are ωB97M-V's. In enthalpy the saddle lies below the separate products, so parting those takes more than this barrier.", "ωB97M-V": 66.4, "PBE0-D3(BJ)": 60.1, "r²SCAN-D4": 55.9, "ωB97M(2)": 68.4, "CCSD(T)": 64.6}, {"member": "PI3", "ωB97M-V": 30.9, "PBE0-D3(BJ)": 24.2, "r²SCAN-D4": 23.1, "ωB97M(2)": 32.0, "CCSD(T)": 35.5}, {"member": "AsI3", "note": "In enthalpy the saddle lies below the separate products, so parting those takes more than this barrier.", "ωB97M-V": 55.2, "PBE0-D3(BJ)": 49.6, "r²SCAN-D4": 46.5, "ωB97M(2)": 55.7, "CCSD(T)": 56.0}, {"member": "SbI3", "note": "PBE0-D3(BJ) gave no saddle here that could be followed down to both sides, so for this barrier the structures and vibrations of the saddle and the reactants are ωB97M-V's. In enthalpy the saddle lies below the separate products, so parting those takes more than this barrier.", "ωB97M-V": 71.1, "PBE0-D3(BJ)": 66.0, "r²SCAN-D4": 61.3, "ωB97M(2)": 72.0, "CCSD(T)": 69.8}], "agreement": {"margin": 4.0, "all methods": {"on_each_member's_sign": {"agree": 8, "disagree": 0}, "on_each_pair's_order": {"agree": 19, "disagree": 1, "too_close_to_tell": 8}}, "PBE0-D3(BJ) against ωB97M-V": {"on_each_member's_sign": {"agree": 8, "disagree": 0}, "on_each_pair's_order": {"agree": 22, "disagree": 0, "too_close_to_tell": 6}, "mean_difference": -2.67, "mean_absolute_difference_as_percent_of_the_mean_size": 6.5, "mean_absolute_difference_in_changes_between_members_as_percent_of_their_mean_size": 26.1}, "r²SCAN-D4 against ωB97M-V": {"on_each_member's_sign": {"agree": 8, "disagree": 0}, "on_each_pair's_order": {"agree": 21, "disagree": 1, "too_close_to_tell": 6}, "mean_difference": -3.72, "mean_absolute_difference_as_percent_of_the_mean_size": 10.4, "mean_absolute_difference_in_changes_between_members_as_percent_of_their_mean_size": 44.2}, "ωB97M(2) against ωB97M-V": {"on_each_member's_sign": {"agree": 8, "disagree": 0}, "on_each_pair's_order": {"agree": 24, "disagree": 0, "too_close_to_tell": 4}, "mean_difference": 4.05, "mean_absolute_difference_as_percent_of_the_mean_size": 6.9, "mean_absolute_difference_in_changes_between_members_as_percent_of_their_mean_size": 25.4}, "CCSD(T) against ωB97M-V": {"on_each_member's_sign": {"agree": 8, "disagree": 0}, "on_each_pair's_order": {"agree": 23, "disagree": 0, "too_close_to_tell": 5}, "mean_difference": 3.05, "mean_absolute_difference_as_percent_of_the_mean_size": 6.6, "mean_absolute_difference_in_changes_between_members_as_percent_of_their_mean_size": 30.6}}}]}